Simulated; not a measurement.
{"formula": "Si2SeS3", "space_group": "Cm", "property": "point defect", "of": {"defect": "interstitial H"}, "method": {"name": "r²SCAN+rVV10 supercell at one k-point, searched from several starting structures in PBEsol, corrected for its size, and set against HSE06's band edges", "program": "VASP 6.6.1, with our DFT code for the band edges and the permittivity, and pydefect 0.10.1 for the correction", "known_error": "Hydrogen's levels were 0.07 eV from measured ones on average in eight semiconductors, though in wide gaps it came out deep where a shallow state is also seen; formation energies were 0.5 eV off for Schottky and Frenkel pairs, nearly all in halides, and a like calculation of neutral oxygen vacancies was 0.8 eV off."}, "notes": ["Charges from +1 to −1 were calculated, in a supercell of 48 atoms whose images lie 11.2 Å apart. There, at one mean-value k-point, away from Γ, VASP relaxed twelve defect structures with PBEsol, and then, with r²SCAN+rVV10, the best at each charge that the defect held. A relaxation stops, often at its first step in the second functional, once it is predicted to gain under 4 meV more in the first or 8 meV in the second, and that gain is counted. One that runs out of steps may have up to 50 meV left. The size correction (after Kumagai and Oba) uses a static permittivity of 3.7 to 8.0 by axis.", "H₂ is taken as no richer than at 1000 K and 1 bar, and all else is at 0 K. Steam and hydrogen's other gaseous compounds are counted only as solids at 0 K, so in a crystal that hydrogen reduces easily the true formation energy is higher.", "Only its likeliest places were calculated, so a lower one may have been missed. Only the nearest neighbours are listed, so longer bonds may be left out. HSE06 often makes so wide a gap too narrow, by a few tenths of an eV or, in the widest, by over 2 eV, so levels may lie further from one edge or both than is given, and one just inside the true gap may be missed. The edges' error also passes into the formation energies of charged states, and of those with a shallow or localised carrier.", "The remaining notes are on the crystal's structure and ground state.", "The gap in r²SCAN+rVV10 is typically 20 to 30% too narrow, by our tests."], "caution": "Some of these results are doubtful; see the notes after them.", "structure": {"cell": {"a": 11.173, "b": 5.597, "c": 5.618, "beta": 119.97}, "sites": [["Si", "4b", 0, 0.2472, 0], ["Se", "2a", 0.3722, 0, 0.6461], ["S", "2a", 0.1181, 0, 0.9115], ["S", "2a", 0.6164, 0, 0.3186], ["S", "2a", 0.8865, 0, 0.1012]], "relaxed_in": "r²SCAN+rVV10", "starting_structure": "a calculated one from the Open Quantum Materials Database"}, "values": {"host_band_gap_eV": 3.49, "stable_charges": [1, -1], "transition_levels": [{"charges": "+1/-1", "above_valence_band_eV": 1.99, "below_conduction_band_eV": 1.51}], "formation_energy_with_fermi_level_at_valence_band_top_eV": {"+1": 0.26, "0": 2.7, "-1": 4.23}, "formation_energy_with_fermi_level_in_mid_gap_eV": 2.0, "growth_for_these_energies": {"favours_the_defect": "most", "chemical_potentials_from_elements_at_0_K_eV": {"H": -0.71}, "in_equilibrium_with": ["H₂ gas at 1000 K and 1 bar"]}, "capture_of_a_carrier": {"charge_before": 0, "captures": "electron", "zero_phonon_line_eV": 1.96, "relaxation_energy_eV": 1.98, "mean_phonon_energy_meV": null, "huang_rhys_factor": null, "classical_barrier_to_nonradiative_capture_eV": null, "emission_peak_if_radiative_eV": null, "emission_width_at_300_K_eV": null}}, "ground_state": {"method": "r²SCAN+rVV10", "program": "our DFT code", "energy_above_hull_meV_per_atom": 13, "magnetic_order": "none"}, "notes_on_the_results": {"notes": ["Aligned by the mean electrostatic potential, HSE06's valence-band top lies 0.41 eV below r²SCAN+rVV10's, and its conduction-band bottom 0.29 eV above r²SCAN+rVV10's, whose gap is 2.79 eV with the supercell's settings. Unless it is said below, a deep level stays put while those edges move, so its depth changes by that edge's shift.", "The level (+1/−1) takes more than one electron at once (negative U), and there the charge 0 lies 0.46 eV higher.", "At a charge of +1, it has 1 S at 1.41 Å. At a charge of −1, it has 1 Si at 1.48 Å, and one Si atom has moved 0.7 Å towards it.", "At a charge of 0 the defect can capture an electron from the conduction-band bottom, which frees 1.96 eV. The atoms then rearrange, by 12.7 amu^½ Å in mass-weighted distance, and give 1.98 eV to phonons, which is more than that, so it gives off no light. An atom moves by 1.5 Å or more, so that distance is too long if a like site lies nearer. By the forces that set off that motion, the phonons' mean energy is 14 meV, and so the Huang–Rhys factor is 139. The two states' parabolas cross 0.00 eV up, which is the classical barrier to capture without light. Any error in HSE06's gap passes into these energies. This capture is at the level (0/−1), 1.53 eV above the valence-band top and 1.96 eV below the conduction-band bottom. That isn't among the levels above, since the state at a charge of 0 misses being stable by 0.46 eV where it comes nearest. In that state, with one unpaired electron and 45% of the atoms' spin on one Si, it has 1 S at 1.35 Å. One pair of parabolas doesn't describe so long a move, so the phonons' energy, the Huang–Rhys factor and the barrier can't be trusted. In our tests in GaN, this method's emission peaks were 0.15 to 0.9 eV too low.", "At a charge of −1 at least one starting structure didn't settle, or rearranged the whole cell, and is left out."]}, "run_times": {"this_property": ["Our DFT code, r²SCAN single point, 2 runs (6 atoms): 8 s (4×4×4 k-mesh) and 14 s (245 k-points) on 4 vCPUs (AMD EPYC).", "Our DFT code, r²SCAN single point with band energies, 4 runs (6 atoms): from 8 s (4×4×4 k-mesh, bands at 10 k-points) to 18 s (4×4×4 k-mesh, bands at 132 k-points) on 4 vCPUs (AMD EPYC), summing to 46 s.", "Our DFT code, HSE06 single point with band energies (6 atoms, 4×4×4 k-mesh, bands at 2 k-points): 34 s on 16 vCPUs (AMD EPYC).", "Our DFT code, r²SCAN DFPT Γ-point phonons, permittivity and Born charges with their ground state (6 atoms, 4×4×4 k-mesh, further k-points of its own for the field's response): 16 s on 16 vCPUs (AMD EPYC).", "pydefect, finite-size charge corrections, 14 runs: 2 to 3 s each on 4 vCPUs, summing to 32 s.", "Its runs, timed or not, include those on the perfect crystal, and any on an element, but not those behind its hull of competing phases."]}}